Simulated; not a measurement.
{"formula": "TlWSbO6", "space_group": "Ima2", "property": "orbital make-up of the electronic states", "method": {"name": "r²SCAN, with Löwdin's projections of the states", "program": "our DFT code", "known_error": "In our tests on 61 crystals, our DFT code and VASP agreed within 0.05 eV on a centre and 1 point on a share nine times in ten, but another choice of orbitals often changes a share by 10 to 60% of itself, and typically moves a centre by 0.1 eV, or by 0.3 for an early metal's d and 0.7 for a metal's p."}, "notes": ["Our DFT code projects the states on free atoms' orbitals, made orthogonal by Löwdin's method, and our own script averages over energy, so counts and shares are approximate.", "A shell's centre is the mean energy of the middle 80% of its filled states, over all its element's atoms, and its marks are the means around their 10% and 90% points. Its count includes its share of the bonds, so a formally empty shell has one too.", "What a shell has below the lowest energy that is counted, as in the 2s bands of N, O and F, is left out, so its count can be short.", "Energies are from the valence-band top, and states are counted down to −12 eV, or −17 for Tl 6s and Sb 5s. A shell may have gaps between its marks, so its centre is a mean and needn't be a level. Weight in a distant band can pull a mark far out, and the centre too.", "The shares of the highest filled and the lowest empty state are means over any states that are degenerate with them. Those within 0.3 eV can differ, since a flatter band nearby can outweigh that state.", "The rest of the states lies in shells that aren't named, such as most elements' outer s, or in no orbital, as between the atoms. Most metals' empty p shells aren't projected on, so their neighbours' counts and shares take in part of that weight.", "These states are calculated without spin–orbit coupling, which would split Sb 5p, Tl 6p and W 5d.", "The remaining notes are on the crystal's structure and ground state.", "In a wide-gap oxide of Ti, V, Nb, Ta, Mo or W, the gap in r²SCAN is typically 0 to 15% below the measured edge of absorption, by our tests."], "values": {"filled_shells": {"Tl 6s": {"electrons_per_atom": 1.9, "centre_eV": -2.22, "lower_mark_eV": -4.4, "upper_mark_eV": -0.3}, "Tl 6p": {"electrons_per_atom": 0.4, "centre_eV": -2.14, "lower_mark_eV": -4.4, "upper_mark_eV": -0.6}, "W 5d": {"electrons_per_atom": 3.1, "centre_eV": -4.18, "lower_mark_eV": -6.0, "upper_mark_eV": -2.1}, "Sb 5s": {"electrons_per_atom": 0.6, "centre_eV": -8.14, "lower_mark_eV": -9.0, "upper_mark_eV": -5.1}, "Sb 5p": {"electrons_per_atom": 1.0, "centre_eV": -4.81, "lower_mark_eV": -6.3, "upper_mark_eV": -2.2}, "O 2p": {"electrons_per_atom": 4.9, "centre_eV": -2.31, "lower_mark_eV": -5.5, "upper_mark_eV": -0.4}}, "shares_within_0.3_eV_of_the_valence_band_top_percent": {"O 2p": 86, "Tl 6s": 11, "Tl 6p": 1, "W 5d": 1, "the rest": 2}, "shares_within_0.3_eV_of_the_conduction_band_bottom_percent": {"W 5d": 46, "O 2p": 27, "Sb 5s": 14, "Tl 6p": 3, "Sb 5p": 2, "the rest": 7}, "shares_of_the_highest_filled_state_percent": {"O 2p": 82, "Tl 6s": 15, "Tl 6p": 1, "the rest": 2}, "shares_of_the_lowest_empty_state_percent": {"W 5d": 35, "O 2p": 31, "Sb 5s": 22, "Tl 6p": 1, "the rest": 11}}, "structure": {"cell": {"a": 7.205, "b": 10.137, "c": 7.501}, "sites": [["Tl", "4b", 0.25, 0.1474, 0], ["W", "4b", 0.25, 0.7382, 0.1857], ["Sb", "4a", 0, 0, 0.4045], ["O", "4b", 0.25, 0.0767, 0.397], ["O", "4b", 0.25, 0.6831, 0.4088], ["O", "8c", 0.0643, 0.6289, 0.716], ["O", "8c", 0.0637, 0.6279, 0.0922]], "relaxed_in": "r²SCAN", "starting_structure": "a calculated one from the Materials Project"}, "ground_state": {"method": "r²SCAN", "program": "our DFT code", "energy_above_hull_meV_per_atom": 0, "magnetic_order": "none"}, "run_times": {"this_property": ["Our DFT code, r²SCAN single point with density of states (18 atoms, 5×5×5 k-mesh, 11×11×11 k-mesh for the density of states): 99 s on 16 vCPUs (Intel Xeon)."]}}